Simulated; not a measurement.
{"formula": "Y2Si3O3N4", "space_group": "P-42_1m", "property": "vacancy", "of": {"defect": "Y vacancy", "charge": 0}, "method": {"name": "r²SCAN supercell, relaxed in a fixed cell", "program": "dft", "known_error": "In 25 pure metals the vacancy's energy was 0.3 eV from the measured one on average and up to 1.1 eV off, and five vacancies other than O's in compounds with a gap were 0.2 to 1.1 eV too low; no alloy or metallic compound was checked, and of magnetic compounds only two oxides, whose O vacancies were 0.3 and 0.9 eV too high."}, "notes": ["It is in a supercell of 96 atoms that repeats every 10.7 Å.", "In the compound the chemical potential of Y is at most its element's, and wherever it is lower, the vacancy costs less by as much.", "Only the neutral defect was calculated, though in a crystal with a gap a charged one may cost less.", "The remaining notes are on the crystal's structure and ground state.", "The gap in r²SCAN is typically 20 to 30% too narrow, by our tests."], "caution": "Some of these results are doubtful; see the notes after them.", "values": {"formation_energy_with_its_atom_put_in_its_element_eV": 10.67, "the_same_with_no_atom_moved_eV": 12.6, "element_as": "hcp Y (space group P6_3/mmc, ferromagnetic in r²SCAN, unlike the real metal; the moments lower that metal by about 40 meV per Y atom)", "change_of_net_moment_muB": 3.0}, "structure": {"cell": {"a": 7.591, "c": 4.903}, "sites": [["Y", "4e", 0.1702, 0.6702, 0.4965], ["Si", "2a", 0, 0, 0], ["Si", "4e", 0.3551, 0.8551, 0.0549], ["O", "2c", 0, 0.5, 0.8165], ["O", "4e", 0.3688, 0.8688, 0.7218], ["N", "8f", 0.0766, 0.1677, 0.7928]], "relaxed_in": "r²SCAN", "starting_structure": "a calculated one from the Materials Project"}, "ground_state": {"method": "r²SCAN", "program": "dft", "energy_above_hull_meV_per_atom": 26, "magnetic_order": "none"}, "notes_on_the_results": {"notes": ["Relaxing moves the nearest atoms: 4 N by 0.23 Å outwards on average; 4 O by between 0.08 Å inwards and 0.26 Å outwards.", "The crystal's gap in r²SCAN is 3.28 eV, and the vacancy leaves 3.0 empty states in it, about 0.5 eV above the valence band.", "Many real oxides, nitrides and halides trap a hole on one or two anions beside a cation's vacancy, and a functional without exact exchange tends to spread it. So such a vacancy's empty levels may lie much deeper in the gap, and nothing here shows that it is a shallow acceptor.", "A learned potential (PET-OMat) gave DFT its first guess, and found no other low minimum by pushing the atoms around this vacancy. Eight further starting structures for DFT had a new bond between two of the vacancy's anions, or one anion moved into the empty site. Those gave no clearly lower form. Also relaxed: the same site from a starting structure with an anion in the empty site, 1.78 eV higher (its largest move is N's 2.36 Å and its shortest new contact is N–N at 1.19 Å); the same site from a starting structure with an anion in the empty site, 2.07 eV higher (its largest move is O's 1.21 Å and its shortest new contact is N–O at 1.54 Å); the same site from a starting structure with an anion in the empty site, 2.99 eV higher (its largest move is O's 2.05 Å and its shortest new contact is N–O at 1.32 Å)."]}, "run_times": {"this_property": ["The learned potential PET-OMat, relaxations of a supercell with a vacancy (95 atoms, 1 defect position): 1.7 min on 16 vCPUs (Intel Xeon).", "r²SCAN relaxation in a fixed cell, 19 runs (9 k-points): from 30 s (96 atoms, 6 steps) to 2.3 min (95 atoms, spin-polarised, 10 steps) on 16 vCPUs (AMD EPYC), summing to 30 min.", "r²SCAN single point, 32 runs (95 atoms, spin-polarised): from 32 s to 82 s (both of those: 9 k-points) on 16 vCPUs (AMD EPYC), summing to 27 min.", "r²SCAN single point, 2 runs (24 atoms): 10 s (36 k-points) and 14 s (64 k-points) on 4 vCPUs (AMD EPYC).", "Together these used 16 vCPU-hours.", "Its runs, timed or not, include those on the perfect crystal, but not any shared ones behind its element's energy."]}}